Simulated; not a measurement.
{"material": "amorphous Si₉₂Ti₈ oxide", "family": "silicate glasses and oxynitrides", "design": {"base": "Si", "second": "Ti", "second_percent": 8, "third": null, "third_percent": 0, "fourth": null, "fourth_percent": 0, "nitrogen": 0}, "nominal_atomic_percent": {"O": 66.67, "Si": 30.67, "Ti": 2.67}, "method": "One cell of this glass, which learned potentials quenched from the melt and DFT then relaxed. One cell's values scatter about the glass's. Springs kept the hot anions from pairing. So fast a quench leaves more disorder than a real glass has, and the composition may really crystallise or unmix. VASP then calculated the cells in r²SCAN+rVV10 at one k-point, without spin. A cell counts as relaxed if no force is over 0.15 eV/Å. A learned potential proposes how the ions follow a strain or a field, and directions in which it slides are pinned. That can leave one cell's modulus a fifth too high. The moduli are Voigt's averages, an upper bound. Neighbours are counted within 1.32 times the cation's usual distance to its three nearest anions, and their means are over the cations. The mean bond length averages each kind of bond's median. The formation energy is from the elements' crystals and molecules, whose runs had their own cutoff and k-meshes, with no correction. The electrons' responses are plain r²SCAN's. The spectrum is of independent electrons on a finer mesh, with the empty bands raised by HSE06's shift. Tauc's line is fitted where α is 30,000 to 100,000 per cm, and no gap is given where it ends well below the cells' lowest transitions. The index is at 633 nm, from ε∞ in a finite field, with that spectrum's dispersion.", "check_against_measurements": {"summary": "Against measurements on dense films and bulk glasses of oxides and oxynitrides, this method's mean error, and its root-mean-square error in a change, were: density 1% low and 5% (45 cases); Young's modulus 18% low and 21% (29 cases); index 1% high and 3% (34 cases); dielectric constant κ 3% low and 37% (76 cases); Tauc gap 13% low and 23% (31 cases, and 1 with no value). Over amorphous materials of all sorts, they were 1% high and 2% for 50 bond lengths, and 1% high and 13% for 53 coordination numbers. No formation energy or thermal conductivity was compared.", "properties": {"density": {"bar": "met", "least_change_taken_as_resolved": "12%"}, "Young's modulus": {"bar": "missed, with an error in a change of 21% (23% among films), against a bar of 11% and 64% for predicting no change", "least_change_taken_as_resolved": "26%"}, "refractive index": {"bar": "missed, with an error in a change of 4.1% among films, against a bar of 3.5% and 19% for predicting no change", "least_change_taken_as_resolved": "7%"}, "dielectric constant κ": {"bar": "missed, with an error in a change of 37% (45% among films), against a bar of 15% and 90% for predicting no change", "least_change_taken_as_resolved": "57%"}, "Tauc gap": {"bar": "missed, with an error in a change of 23%, against a bar of 9% and 39% for predicting no change", "least_change_taken_as_resolved": "26%"}, "mean bond length": {"bar": "missed, with an error in a change of 2.7% among films, against a bar of 2% and 22% for predicting no change", "least_change_taken_as_resolved": "4%"}, "mean coordination number": {"bar": "missed, with an error in a change of 13% (15% among films), against a bar of 10% and 69% for predicting no change", "least_change_taken_as_resolved": "17%"}}}, "atoms_in_the_cell": {"O": 66, "Si": 30, "Ti": 3}, "density_g_per_cm3": 2.217, "youngs_modulus_gpa": 62.957, "mean_coordination": 4.0, "mean_bond_length_angstrom": 1.64, "formation_energy_ev_per_atom": -2.997, "bulk_modulus_gpa": 38.608, "shear_modulus_gpa": 25.629, "failures": [], "structure_from_the_learned_potential": {"cubic_cell_side_angstrom": 11.532, "positions_angstrom": {"O": [[11.134, 4.343, 6.02], [6.638, 2.251, 5.589], [5.668, 10.823, 0.228], [0.377, 9.075, 7.203], [8.72, 0.663, 4.408], [7.743, 6.718, 1.615], [3.938, 0.587, 5.965], [3.128, 10.256, 11.06], [6.673, 4.331, 2.054], [2.418, 7.647, 8.106], [9.637, 1.059, 10.804], [7.671, 2.328, 0.564], [0.454, 1.149, 8.889], [9.586, 5.761, 9.325], [1.496, 0.014, 6.777], [5.583, 2.568, 8.002], [5.835, 8.307, 11.167], [11.117, 1.881, 6.61], [5.531, 9.105, 2.187], [2.07, 5.046, 5.272], [9.495, 8.849, 6.047], [7.009, 8.593, 6.654], [6.459, 4.65, 6.444], [11.109, 5.878, 4.065], [0.464, 6.659, 6.525], [6.226, 11.454, 4.757], [1.888, 1.621, 4.776], [2.195, 2.274, 2.316], [10.142, 7.85, 1.8], [9.054, 7.635, 11.012], [9.173, 3.614, 2.4], [7.843, 9.293, 1.048], [6.126, 0.105, 7.448], [3.335, 5.239, 7.674], [11.049, 3.728, 8.589], [8.926, 8.118, 8.425], [5.582, 7.859, 4.557], [7.026, 1.966, 3.024], [4.812, 7.251, 7.018], [4.182, 3.485, 5.95], [1.748, 3.298, 7.186], [4.771, 9.743, 6.18], [11.087, 10.566, 5.073], [0.969, 8.92, 0.95], [4.728, 0.483, 9.615], [0.723, 8.612, 3.465], [5.193, 6.507, 2.419], [8.821, 3.402, 10.057], [7.23, 1.3, 9.651], [10.43, 11.055, 7.489], [5.827, 5.714, 0.028], [8.666, 4.302, 4.914], [3.72, 1.175, 0.371], [7.074, 6.665, 9.491], [8.447, 6.419, 6.427], [0.217, 3.437, 3.674], [11.439, 1.055, 3.115], [0.491, 10.731, 10.783], [2.284, 8.227, 5.557], [10.466, 10.243, 2.367], [1.826, 11.326, 1.464], [1.101, 1.84, 11.527], [2.391, 10.558, 4.421], [3.322, 8.318, 3.207], [8.689, 4.017, 7.534], [4.423, 6.738, 9.569]], "Si": [[7.675, 3.058, 2.013], [0.125, 0.589, 7.426], [6.232, 9.404, 0.769], [8.454, 7.956, 6.887], [1.077, 2.112, 3.48], [10.694, 9.825, 6.464], [3.758, 6.724, 8.105], [5.922, 1.128, 8.702], [2.166, 8.973, 4.128], [5.768, 6.866, 10.433], [2.245, 1.318, 1.031], [8.709, 7.895, 1.03], [6.374, 5.816, 1.55], [1.651, 10.228, 0.27], [8.314, 1.986, 10.654], [7.183, 1.215, 4.446], [1.412, 7.912, 6.874], [9.533, 4.222, 8.887], [4.316, 11.428, 11.072], [5.307, 11.261, 6.093], [0.505, 5.549, 5.363], [11.354, 8.895, 2.136], [5.696, 3.213, 6.5], [8.063, 4.855, 6.304], [2.863, 4.254, 6.484], [5.53, 8.331, 6.092], [8.653, 7.039, 9.592], [4.891, 7.942, 3.102], [2.428, 0.271, 5.475], [0.131, 3.303, 7.151]], "Ti": [[11.44, 0.877, 10.559], [10.141, 4.284, 3.827], [10.264, 11.42, 3.731]]}}, "structure_relaxed_by_dft": {"cubic_cell_side_angstrom": 11.521, "positions_angstrom": {"O": [[11.121, 4.355, 6.01], [6.639, 2.247, 5.588], [5.67, 10.819, 0.226], [0.379, 9.085, 7.186], [8.719, 0.659, 4.426], [7.729, 6.718, 1.628], [3.933, 0.593, 5.975], [3.134, 10.241, 11.049], [6.671, 4.328, 2.077], [2.42, 7.645, 8.1], [9.604, 1.017, 10.834], [7.646, 2.337, 0.559], [0.424, 1.154, 8.893], [9.573, 5.755, 9.318], [1.484, 0.023, 6.783], [5.57, 2.566, 7.988], [5.84, 8.292, 11.171], [11.095, 1.887, 6.601], [5.535, 9.103, 2.191], [2.067, 5.055, 5.259], [9.496, 8.835, 6.016], [7.01, 8.595, 6.641], [6.454, 4.651, 6.44], [11.096, 5.888, 4.05], [0.461, 6.659, 6.522], [6.214, 11.438, 4.752], [1.878, 1.631, 4.784], [2.191, 2.268, 2.322], [10.132, 7.828, 1.818], [9.041, 7.633, 11.009], [9.172, 3.595, 2.387], [7.847, 9.297, 1.057], [6.127, 0.101, 7.441], [3.339, 5.232, 7.659], [11.051, 3.738, 8.575], [8.934, 8.119, 8.41], [5.577, 7.848, 4.555], [7.029, 1.949, 3.023], [4.814, 7.242, 7.016], [4.179, 3.482, 5.926], [1.748, 3.295, 7.156], [4.759, 9.731, 6.181], [11.082, 10.564, 5.043], [0.977, 8.89, 0.95], [4.719, 0.485, 9.6], [0.724, 8.607, 3.47], [5.177, 6.505, 2.41], [8.844, 3.371, 10.044], [7.221, 1.3, 9.641], [10.401, 11.048, 7.466], [5.842, 5.695, 0.024], [8.655, 4.305, 4.896], [3.708, 1.17, 0.37], [7.071, 6.673, 9.469], [8.445, 6.414, 6.417], [0.205, 3.436, 3.683], [11.431, 1.049, 3.102], [0.495, 10.704, 10.772], [2.287, 8.218, 5.553], [10.469, 10.234, 2.333], [1.83, 11.297, 1.473], [1.071, 1.814, 0.017], [2.385, 10.56, 4.427], [3.321, 8.33, 3.202], [8.688, 4.006, 7.521], [4.42, 6.73, 9.566]], "Si": [[7.664, 3.05, 2.014], [0.108, 0.596, 7.425], [6.236, 9.401, 0.773], [8.455, 7.954, 6.872], [1.069, 2.113, 3.484], [10.684, 9.825, 6.436], [3.758, 6.717, 8.101], [5.916, 1.128, 8.692], [2.166, 8.974, 4.131], [5.772, 6.854, 10.424], [2.235, 1.307, 1.039], [8.702, 7.89, 1.04], [6.365, 5.807, 1.556], [1.656, 10.202, 0.272], [8.305, 1.972, 10.651], [7.18, 1.205, 4.449], [1.412, 7.914, 6.872], [9.531, 4.216, 8.878], [4.315, 11.419, 11.059], [5.297, 11.247, 6.092], [0.502, 5.559, 5.351], [11.35, 8.873, 2.135], [5.688, 3.213, 6.487], [8.061, 4.851, 6.297], [2.865, 4.254, 6.463], [5.528, 8.323, 6.089], [8.653, 7.043, 9.581], [4.886, 7.94, 3.1], [2.421, 0.282, 5.484], [0.13, 3.309, 7.135]], "Ti": [[11.409, 0.855, 10.564], [10.123, 4.298, 3.807], [10.246, 11.403, 3.7]]}}, "run_times": ["melt and quench on the learned potential PET-MAD-S 1.6 (with VASP's single points, to correct its pressure), 4 runs (99 to 102 atoms): 5,130 to 5,673 s each on 4 vCPUs (AMD EPYC).", "r²SCAN+rVV10 relaxation in VASP, 6 runs (99 to 102 atoms): 265 to 745 s each on 16 vCPUs (AMD EPYC, Intel Xeon).", "r²SCAN response to a field in VASP, 4 runs (99 to 102 atoms): 1,126 to 2,576 s each on 16 vCPUs (AMD EPYC).", "r²SCAN response to a field in VASP (again, by damped steps, as the Born charges had missed their sum rule), 2 runs (99 to 102 atoms): 1,603 to 2,637 s each on 16 vCPUs (AMD EPYC).", "r²SCAN+rVV10 force constants in VASP, 4 runs (99 to 102 atoms): 742 to 1,087 s each on 16 vCPUs (AMD EPYC).", "r²SCAN+rVV10 elastic constants in VASP, 6 runs (99 to 102 atoms): 746 to 1,280 s each on 16 vCPUs (AMD EPYC, Intel Xeon).", "HSE06 levels in VASP, 4 runs (99 to 102 atoms): 184 to 221 s each on 16 vCPUs (AMD EPYC, Intel Xeon).", "r²SCAN optical spectrum in VASP, 4 runs (99 to 102 atoms): 570 to 839 s each on 16 vCPUs (AMD EPYC, Intel Xeon).", "melt and quench on the learned potential PET-MAD-S 1.6, 2 runs (99 atoms): 7,252 to 7,351 s each on 4 vCPUs (AMD EPYC)."]}